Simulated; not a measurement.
{"formula": "LiTbP4O12", "space_group": "C2/c", "property": "band gap", "method": {"name": "HSE06, without phonons or spin–orbit coupling", "program": "our DFT code"}, "notes": ["HSE06's band edges were sought on its k-mesh, at points where the ground state's bands lie at or near their edges, and where its own levels pointed to a narrower gap. So a place that symmetry doesn't fix is usually taken from those bands, and is only rough.", "Real 4f levels can lie within the gap, and absorb light below it.", "Coordinates of k are in the reciprocal axes of the conventional cell.", "The remaining notes are on the crystal's structure and ground state.", "Tb is calculated as trivalent, with its 4f electrons held in the core, so their moment and levels are left out. Its PAW file is pslibrary's, regenerated with an added f projector that was set by agreement with VASP."], "structure": {"cell": {"a": 16.279, "b": 7.021, "c": 9.6, "beta": 126.14}, "sites": [["Li", "4e", 0, 0.2064, 0.25], ["Tb", "4e", 0, 0.7033, 0.25], ["P", "8f", 0.1374, 0.9471, 0.6602], ["P", "8f", 0.1463, 0.3493, 0.5969], ["O", "8f", 0.0648, 0.0032, 0.2025], ["O", "8f", 0.0704, 0.4147, 0.4161], ["O", "8f", 0.113, 0.2172, 0.0439], ["O", "8f", 0.1283, 0.3847, 0.7295], ["O", "8f", 0.1568, 0.1245, 0.5802], ["O", "8f", 0.2449, 0.079, 0.3428]], "relaxed_in": "r²SCAN", "starting_structure": "a measured one from the Crystallography Open Database"}, "values": {"band_gap_eV": 8.11, "gap_type": "indirect, but nearly direct", "valence_top_at": "near k = (0, 0.31, 0)", "conduction_bottom_at": "Γ", "least_direct_gap_eV": 8.13, "least_direct_gap_at": "Γ"}, "ground_state": {"method": "r²SCAN", "program": "our DFT code", "energy_above_hull_meV_per_atom": 0, "band_gap_eV": 6.92, "magnetic_order_without_4f_moments": "none"}, "notes_on_the_results": {"notes": ["At their nearest, the two edges' k-points lie 0.27 Å⁻¹ apart.", "The remaining notes are on the crystal's structure and ground state.", "Tb's filled 4f level can really lie above the anions' bands, and narrow the gap greatly. Tb₂O₃'s measured optical gap is 3.8 eV (quoted by Gillen et al., arXiv:1208.0503), while in our test HSE06 gave 5.1 with Tb's 4f shell frozen."], "on_the_method": {"known_error": "In our tests on 19 crystals other than halides to which it gave over 6 eV, HSE06 missed the measured gap, mostly an edge of absorption, by 0.65 eV on average, and was usually too narrow."}}, "run_times": {"this_property": ["Our DFT code, HSE06 single point with band energies (36 atoms, 16 k-points, bands at 4 k-points): 3.6 min on 16 vCPUs (AMD EPYC)."]}}